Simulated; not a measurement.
{"formula": "MgAu12In3", "space_group": "P4/mmm", "property": "relaxed structure and formation energy", "method": {"name": "r²SCAN", "program": "dft", "known_error": "On alloys and other crystals with few anions or none in our tests, it missed measured formation enthalpies by 0.05 eV per atom and volumes by 1.5% on average. Its competing phases and elements may have used any of our builds. Put on one zero, their energies agreed within 0.13 meV per atom in nine of ten, but about one magnetic run in fifty ended in another state."}, "notes": ["A learned potential took the relaxation's first steps, and DFT finished it. No distortion of lower symmetry was looked for, except any that an order of spins or orbitals brings, so the crystal may be unstable against one.", "The values with spin–orbit coupling rest on a further run, with no atom moved. All the others leave it out.", "The hull is built from a list of measured and predicted phases of these elements, in the same method. Most of those were relaxed by a learned potential and then loosely by DFT, which in a few left the potential's cell as it was.", "In our tests the cohesive energies of 22 transition metals missed by 0.4 eV per atom on average, and a compound carries its elements' errors in proportion.", "The states at the Fermi level are averaged over about 0.1 eV.", "A label such as Au1 counts that element's sites, in the structure's order.", "The formation energy is relative to hcp Mg, fcc Au and tetragonal In.", "Our list of phases has no other structure of this formula, so none was compared."], "structure": {"cell": {"a": 4.177, "c": 16.63}, "sites": [["Mg", "1a", 0, 0, 0], ["Au", "1c", 0.5, 0.5, 0], ["Au", "1d", 0.5, 0.5, 0.5], ["Au", "2h", 0.5, 0.5, 0.2463], ["Au", "4i", 0, 0.5, 0.1197], ["Au", "4i", 0, 0.5, 0.3734], ["In", "1b", 0, 0, 0.5], ["In", "2g", 0, 0, 0.2469]], "relaxed_in": "r²SCAN", "before_relaxation": {"source": "a calculated one from the Alexandria database", "space_group": "P4/mmm", "cell": {"a": 4.209, "c": 16.874}, "sites": [["Mg", "1a", 0, 0, 0], ["Au", "1c", 0.5, 0.5, 0], ["Au", "1d", 0.5, 0.5, 0.5], ["Au", "2h", 0.5, 0.5, 0.2467], ["Au", "4i", 0, 0.5, 0.1196], ["Au", "4i", 0, 0.5, 0.3733], ["In", "1b", 0, 0, 0.5], ["In", "2g", 0, 0, 0.247]]}}, "values": {"formation_energy_eV_per_atom": -0.184, "energy_above_hull_meV_per_atom": 27, "cohesive_energy_eV_per_atom": 3.31, "band_gap_eV": 0.0, "states_at_fermi_level_per_eV_per_atom": 0.32, "unenhanced_sommerfeld_coefficient_mJ_per_K2_per_mol_of_atoms": 0.75, "density_g_per_cm3": 15.64, "volume_Å3_per_atom": 18.14, "magnetic_order": "none", "formation_energy_with_spin_orbit_eV_per_atom": -0.185, "band_gap_with_spin_orbit_eV": 0.0, "states_at_fermi_level_with_spin_orbit_per_eV_per_atom": 0.31, "dimensions_of_bonding": 3, "is_polar": false, "nearest_neighbours_Å": {"Au–Au": 2.89, "Mg–Au": 2.89, "Au–In": 2.95}, "neighbours": {"Mg": "12 Au (8 at 2.89 and 4 at 2.95 Å) [cuboctahedron]", "Au1": "8 Au at 2.89 Å and 4 Mg at 2.95 Å [cuboctahedron]", "Au2, Au3 and Au5": "4 In at 2.95 to 2.97 Å and 8 Au at 2.95 to 2.97 Å [cuboctahedron]", "Au4": "2 Mg at 2.89 Å, 8 Au (2 at 2.89, 4 at 2.95 and 2 at 2.97 Å) and 2 In at 2.97 Å [cuboctahedron]", "In1 and In2": "12 Au at 2.95 to 2.97 Å [cuboctahedron]"}, "lowest_mixture_of_other_formulas": [{"formula": "MgAu10", "space_group": "C2/m", "share_of_atoms": 0.562, "formation_energy_eV_per_atom": -0.155, "structure_is_by_analogy": true}, {"formula": "AuIn", "space_group": "Cmcm", "share_of_atoms": 0.375, "formation_energy_eV_per_atom": -0.28, "structure_is_from": "our own calculations"}, {"formula": "Mg2Au9", "space_group": "C2/m", "share_of_atoms": 0.062, "formation_energy_eV_per_atom": -0.304, "structure_is_by_analogy": true}], "energy_above_that_mixture_meV_per_atom": 27}, "notes_on_the_results": {"notes": ["The relaxed crystal is itself among the listed phases, one from Alexandria.", "No lower state came from starting with parallel spins."]}, "run_times": {"relaxation_and_ground_state": ["The learned potential PET-MAD, first guess at the structure, which DFT may not use (16 atoms): 13 s on 4 vCPUs (AMD EPYC).", "r²SCAN single point, 4 runs (16 atoms): from 10 s (32 k-points, spin-polarised) to 35 s (144 k-points, spin-polarised, light settings) on 4 vCPUs, summing to 73 s.", "r²SCAN single point (16 atoms, 726 k-points): 18 s on 16 vCPUs (AMD EPYC).", "r²SCAN relaxation (16 atoms, 243 k-points, 5 steps): 19 s on 16 vCPUs (Intel Xeon).", "r²SCAN single point with band energies (16 atoms, 196 k-points, bands at 102 k-points): 11 s on 16 vCPUs (AMD EPYC).", "r²SCAN single point with density of states (16 atoms, 98 k-points, 784-point k-mesh for the density of states): 25 s on 16 vCPUs (Intel Xeon).", "r²SCAN+SOC single point with density of states (16 atoms, 98 k-points, 784-point k-mesh for the density of states): 35 s on 16 vCPUs (AMD EPYC).", "Together these used 35 vCPU-minutes."]}}